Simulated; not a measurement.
{"formula": "NaFe(SO4)F", "space_group": "C2/c", "property": "electronic permittivity and Born charges", "method": {"name": "HSE06 perturbation theory, with the ions held, on the structure from r²SCAN+U (U = 2.5 eV on Fe), in its magnetic order", "program": "dft", "known_error": "In our tests of HSE06 on 15 magnetic insulators, beside four in which it gave no value or didn't finish, the electronic permittivity was typically 6% from the measured one, and no crystal's mean error was much over 10%, except in two compounds of Eu, whose values were 20 and 51% too high."}, "notes": ["The indices and the reflectance, at normal incidence, hold well below the gap and above the vibrations, and the polarisability is by Clausius and Mossotti's relation. A single permittivity is a mean over directions, and the single index and the reflectance follow from the mean electronic permittivity. The principal indices are listed lowest first, and the birefringence is their spread.", "Tensors have x along a and y in the plane of a and b, and a Born tensor is that of the atom at its site's listed position, with a row for each direction of the field. An element's sites are numbered in the structure's order.", "The structure's stability wasn't tested in HSE06.", "The remaining notes are on the crystal's structure and ground state.", "In our tests on oxides, the gap in r²SCAN with a U missed measured ones by 0.5 eV on average, and was about as often too wide as too narrow.", "r²SCAN+U can choose the wrong magnetic order, or give one to a crystal that really has none."], "values": {"electronic_permittivity": 2.48, "refractive_index": 1.57, "principal_refractive_indices": [1.553, 1.582, 1.585], "birefringence": 0.032, "reflectance_below_the_gap": 0.05, "electronic_polarisability_Å3_per_formula_unit": 7.54, "electronic_permittivity_tensor": [[2.43, 0, 0.04], [0, 2.51, 0], [0.04, 0, 2.48]], "born_charges_e": [{"site": "Na", "mean": 1.16, "tensor": [[1.2, 0, -0.03], [0, 1.2, 0], [-0.08, 0, 1.07]]}, {"site": "Fe", "mean": 2.4, "tensor": [[2.19, 0.33, -0.22], [0.35, 2.39, -0.03], [0.1, 0.08, 2.61]]}, {"site": "S", "mean": 3.61, "tensor": [[3.42, 0, 0.59], [0, 3.76, 0], [-0.14, 0, 3.66]]}, {"site": "O1", "mean": -1.49, "tensor": [[-1.44, 0.47, 0.27], [0.5, -1.69, -0.5], [0.37, -0.49, -1.34]]}, {"site": "O2", "mean": -1.51, "tensor": [[-1.49, -0.52, -0.66], [-0.45, -1.5, -0.54], [-0.48, -0.54, -1.55]]}, {"site": "F", "mean": -1.16, "tensor": [[-0.96, 0, 0.44], [0, -0.95, 0], [0.35, 0, -1.57]]}]}, "structure": {"cell": {"a": 6.648, "b": 8.714, "c": 7.199, "beta": 113.34}, "sites": [["Na", "4e", 0, 0.3389, 0.25], ["Fe", "4a", 0, 0, 0], ["S", "4e", 0, 0.6814, 0.25], ["O", "8f", 0.1107, 0.2208, 0.6495], ["O", "8f", 0.1615, 0.419, 0.9031], ["F", "4e", 0, 0.0881, 0.25]], "relaxed_in": "r²SCAN+U (U = 2.5 eV on Fe)", "starting_structure": "a calculated one from the Materials Project"}, "ground_state": {"method": "r²SCAN+U", "program": "dft", "energy_above_hull_meV_per_atom": 0, "magnetic_order": "antiferromagnetic"}, "run_times": {"this_property": ["HSE06 single point (32 atoms, 8 k-points, spin-polarised): 5.0 min on 16 vCPUs (AMD EPYC).", "HSE06 DFPT permittivity and Born charges with their ground state (32 atoms, 8 k-points, further k-points of its own for the field's response, spin-polarised): 4.2 min on 32 vCPUs (AMD EPYC).", "Together these used 3.6 vCPU-hours."]}}